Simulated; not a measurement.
{"formula": "Na2BaOsO5", "space_group": "Immm", "property": "refractive index and optical absorption", "method": {"name": "r²SCAN by independent particles, moved to HSE06's gap, without excitons, local fields, phonons or spin–orbit coupling", "program": "dft", "known_error": "We have no test on magnets, and in our tests on 54 other crystals with direct gaps over 1.2 eV, it missed the refractive index measured below the gap by 3% on average."}, "notes": ["Spin–orbit coupling, which is left out, may change the gap and this spectrum.", "The onsets share the error of HSE06's gap. In our one test on a magnet of a 4d or 5d metal HSE06's gap was about 2 eV wider than the measured one, and in 44 magnetic insulators of 3d metals it missed by 0.7 eV on average.", "The remaining notes are on the crystal's structure and ground state.", "The magnetic orders were compared without spin–orbit coupling, which is strong on Os, and can change which is lowest.", "r²SCAN can choose the wrong magnetic order, or give one to a crystal that really has none."], "caution": "Some of these results are doubtful; see the notes after them.", "structure": {"cell": {"a": 3.883, "b": 5.784, "c": 11.046}, "sites": [["Na", "4i", 0, 0, 0.2805], ["Ba", "2b", 0, 0.5, 0.5], ["Os", "2d", 0.5, 0, 0.5], ["O", "2c", 0.5, 0.5, 0], ["O", "8l", 0, 0.267, 0.1217]], "relaxed_in": "r²SCAN", "starting_structure": "a calculated one from the Alexandria database"}, "values": {"refractive_index_at_long_wavelengths": 2.35, "electronic_permittivity": 5.52, "refractive_index_at_589_nm": 2.79, "refractive_index_at_589_nm_by_polarisation": {"along a": 3.45, "along b": 2.48, "along c": 2.28}, "birefringence_at_long_wavelengths": 0.218, "birefringence_at_589_nm": 1.177, "abbe_number": null, "onset_of_direct_absorption_at_1_per_μm_eV": 1.56, "onset_above_band_gap_eV": 0.31, "onset_of_direct_absorption_at_10_per_μm_eV": 1.78, "direct_absorption_at_589_nm_per_μm": 0, "efficiency_of_an_ideal_solar_cell_0.5_μm_thick_by_direct_absorption_percent": 19.2}, "ground_state": {"method": "r²SCAN", "program": "dft", "energy_above_hull_meV_per_atom": 57, "magnetic_order": "antiferromagnetic"}, "notes_on_the_results": {"notes": ["Every transition is moved up by 1.13 eV, which makes the least direct gap 1.49 eV, as in HSE06. The band gap in HSE06 is 1.25 eV, and without phonons nothing is absorbed between the two.", "The transition across r²SCAN's least direct gap is forbidden or nearly so: its Kane energy 2|p|²/m is under 0.01 eV. No transition at that point up to 3.0 eV higher has a mean Kane energy of 1 eV.", "The polarisations' onsets lie close together: their spread, from where one reaches 1 per μm to where all do, is 0.06 eV.", "Up to 8 eV, the mean ε₂, smoothed by 0.1 eV, has peaks of 1.7 at 1.8 eV, 8.4 at 2.5 eV and 6.9 at 4.3 eV.", "The mean index doesn't rise from 656 nm to 486, where it is 2.40 and 1.94, so it has no Abbe number.", "Sunlight (AM1.5G) offers 37.7 mA/cm² above the band gap of 1.25 eV, of which a film 500 nm thick on a mirror, with no reflection at its front, absorbs 22.2 by direct transitions. With only the radiative loss of a perfect absorber with that gap, a film's efficiency would be 19.2%. That is as uncertain as the absorption near the edge.", "The shift exceeds the gap that it corrects, so the strength of the absorption near the edge is uncertain. Where that absorption is strong, the index is uncertain too, even at long wavelengths. In a magnet one shift for all transitions is crude, and those within an ion's own shell, which colour many such crystals, are missing. If p, d or f levels of Os form a band edge, spin–orbit coupling mixes them, which can brighten a weak or forbidden transition, though not one that parity forbids.", "The order of its spins splits polarisations that the given structure makes alike, so the spread of the onsets is unsure, and the birefringence may owe something to that order.", "HSE06 can hold up moments and open a false gap in a compound of a 4d or 5d metal that is really a metal, as many ruthenates and molybdates are.", "The remaining notes are on the crystal's structure and ground state.", "Without a U, the gap in r²SCAN of a compound with moments on an open d shell can be several times too narrow."]}, "run_times": {"this_property": ["HSE06 single point with band energies (18 atoms, 30 k-points, bands at 4 k-points, spin-polarised): 38 s on 16 vCPUs (Intel Xeon).", "r²SCAN single point with independent-particle optics (18 atoms, 180 k-points, 148 bands, k·p interpolation between the k-points, spin-polarised): 83 s on 16 vCPUs (Intel Xeon).", "r²SCAN single point with independent-particle optics (18 atoms, 180 k-points, 1 k-point for the optics, 42 empty bands, spin-polarised): 26 s on 16 vCPUs (Intel Xeon).", "Together these used 39 vCPU-minutes."]}}